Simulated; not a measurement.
{"formula": "Ba2CdBr6", "space_group": "P2_1/c", "property": "refractive index and optical absorption", "method": {"name": "r²SCAN+rVV10 by independent particles, moved to HSE06's gap, without excitons, local fields, phonons or spin–orbit coupling", "program": "dft", "known_error": "In our tests on 54 crystals with direct gaps over 1.2 eV, it missed the refractive index measured below the gap by 3% on average, while Abbe numbers were about a quarter too high, and absorption near the edge was often only half the measured."}, "notes": ["The onsets rest on HSE06's gap, which is too narrow in such halides, and leave out excitons, which lower a real edge and so take back part of that error. In our tests on five, that gap lay from 1.5 eV under the measured edge of absorption to 0.3 above it.", "The remaining notes are on the crystal's structure and ground state.", "The gap of a halide in r²SCAN+rVV10 is typically 25 to 35% too narrow, by our tests."], "caution": "Some of these results are doubtful; see the notes after them.", "structure": {"cell": {"a": 6.917, "b": 8.416, "c": 12.11, "beta": 123.46}, "sites": [["Ba", "4e", 0.2902, 0.1101, 0.7428], ["Cd", "2a", 0, 0, 0], ["Br", "4e", 0.1616, 0.0218, 0.2604], ["Br", "4e", 0.2097, 0.696, 0.0512], ["Br", "4e", 0.3875, 0.1686, 0.0509]], "relaxed_in": "r²SCAN+rVV10", "starting_structure": "a calculated one from the Alexandria database"}, "values": {"refractive_index_at_long_wavelengths": 1.9, "electronic_permittivity": 3.6, "refractive_index_at_589_nm": 1.94, "refractive_index_at_589_nm_by_polarisation": {"along a": 1.93, "along b": 1.95, "perpendicular to the ab plane": 1.95}, "birefringence_at_long_wavelengths": 0.021, "birefringence_at_589_nm": 0.022, "abbe_number": 30, "onset_of_direct_absorption_at_1_per_μm_eV": 4.79, "onset_above_band_gap_eV": 0.13, "onset_of_direct_absorption_at_10_per_μm_eV": 5.25, "direct_absorption_at_589_nm_per_μm": 0, "efficiency_of_an_ideal_solar_cell_0.5_μm_thick_by_direct_absorption_percent": 0.0}, "ground_state": {"method": "r²SCAN+rVV10", "program": "dft", "energy_above_hull_meV_per_atom": 10, "magnetic_order": "none"}, "notes_on_the_results": {"notes": ["Every transition is moved up by 0.65 eV, which makes the least direct gap 4.65 eV, as in HSE06. That is also its band gap.", "The transition across r²SCAN+rVV10's least direct gap, at Γ, is forbidden or nearly so: its Kane energy 2|p|²/m is under 0.01 eV. The first transition at that point whose mean Kane energy is 1 eV or more lies 0.09 eV higher.", "Some polarisation reaches 1 per μm at 4.74 eV, and at 4.93 eV all of them do, a spread of 0.19 eV. The first polarisation lies at 23° from a and the last along b, 90° apart.", "Up to 12 eV, the mean ε₂, smoothed by 0.1 eV, has peaks of 1.6 at 5.8 eV, 7.8 at 7.6 eV and 3.6 at 10.8 eV.", "Spin–orbit coupling, which is left out, narrows the band gap by 0.06 eV, and may move the onsets by as much."]}, "run_times": {"this_property": ["HSE06 single point with band energies (18 atoms, 12 k-points, bands at 6 k-points): 30 s on 16 vCPUs (Intel Xeon).", "r²SCAN+rVV10 single point with independent-particle optics (18 atoms, 36 k-points, 204 bands, k·p interpolation between the k-points): 65 s on 16 vCPUs (Intel Xeon).", "r²SCAN+rVV10 single point with independent-particle optics (18 atoms, 36 k-points, 1 k-point for the optics, 68 empty bands): 28 s on 16 vCPUs (Intel Xeon).", "Together these used 33 vCPU-minutes."]}}